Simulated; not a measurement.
{"formula": "MgPt2Si2", "space_group": "C2/m", "property": "relaxed structure and formation energy", "method": {"name": "r²SCAN", "program": "our DFT code", "known_error": "On alloys and other crystals with few anions or none in our tests, it missed measured formation enthalpies by 0.05 eV per atom and volumes by 1.5% on average. Its competing phases and elements may have used any of our builds. Put on one zero, their energies agreed within 0.13 meV per atom in nine of ten, but about one magnetic run in fifty ended in another state."}, "notes": ["A learned potential took the relaxation's first steps, and DFT finished it. No distortion of lower symmetry was looked for, except any that an order of spins or orbitals brings, so the crystal may be unstable against one.", "The values with spin–orbit coupling rest on a further run, with no atom moved. All the others leave it out. In our tests on six compounds, our DFT code and VASP differed by 0.01 eV per atom on average in the coupling's effect on the formation energy.", "The hull is built from a list of measured and predicted phases of these elements, in the same method. Most of those were relaxed by a learned potential and then loosely by DFT, which in a few left the potential's cell as it was.", "In our tests the cohesive energies of 22 transition metals missed by 0.4 eV per atom on average, and a compound carries its elements' errors in proportion.", "The states at the Fermi level are averaged over about 0.1 eV.", "The formation energy is relative to hcp Mg, fcc Pt and diamond Si.", "Our list of phases has no other structure of this formula, so none was compared."], "structure": {"cell": {"a": 5.49, "b": 6.85, "c": 4.81, "beta": 114.37}, "sites": [["Mg", "2a", 0, 0, 0], ["Pt", "4h", 0, 0.2088, 0.5], ["Si", "4i", 0.3946, 0, 0.7254]], "relaxed_in": "r²SCAN", "before_relaxation": {"source": "a calculated one from the Alexandria database", "space_group": "C2/m", "cell": {"a": 5.548, "b": 6.904, "c": 4.837, "beta": 114.91}, "sites": [["Mg", "2a", 0, 0, 0], ["Pt", "4h", 0, 0.2084, 0.5], ["Si", "4i", 0.3963, 0, 0.7253]]}}, "values": {"formation_energy_eV_per_atom": -0.727, "energy_above_hull_meV_per_atom": 43, "cohesive_energy_eV_per_atom": 5.21, "band_gap_eV": 0.0, "states_at_fermi_level_per_eV_per_atom": 0.26, "unenhanced_sommerfeld_coefficient_mJ_per_K2_per_mol_of_atoms": 0.61, "density_g_per_cm3": 9.49, "volume_Å3_per_atom": 16.48, "magnetic_order": "none", "formation_energy_with_spin_orbit_eV_per_atom": -0.708, "band_gap_with_spin_orbit_eV": 0.0, "states_at_fermi_level_with_spin_orbit_per_eV_per_atom": 0.26, "dimensions_of_bonding": 3, "is_polar": false, "nearest_neighbours_Å": {"Si–Si": 2.41, "Pt–Si": 2.44, "Mg–Pt": 2.8}, "neighbours": {"Mg": "8 Pt (4 at 2.80 and 4 at 3.44 Å) and 6 Si (2 at 2.97, 2 at 3.03 and 2 at 3.26 Å) [4 more Si at 3.63 Å]", "Pt": "4 Si (2 at 2.44 and 2 at 2.45 Å), 4 Mg (2 at 2.80 and 2 at 3.44 Å) and 3 Pt (2 at 2.80 and 1 at 2.86 Å)", "Si": "2 Si at 2.41 and 2.85 Å, 4 Pt (2 at 2.44 and 2 at 2.45 Å) and 3 Mg (1 at 2.97, 1 at 3.03 and 1 at 3.26 Å) [2 more Mg at 3.63 Å]"}, "lowest_mixture_of_other_formulas": [{"formula": "Mg4Pt7Si6", "space_group": "Im-3m", "share_of_atoms": 0.703, "formation_energy_eV_per_atom": -0.824, "structure_is_by_analogy": true}, {"formula": "Mg5Pt10Si16", "space_group": "F-43m", "share_of_atoms": 0.214, "formation_energy_eV_per_atom": -0.624, "structure_is_from": "the Materials Project"}, {"formula": "PtSi", "space_group": "Pnma", "share_of_atoms": 0.083, "formation_energy_eV_per_atom": -0.69, "structure_is_from": "the Materials Project"}], "energy_above_that_mixture_meV_per_atom": 43}, "notes_on_the_results": {"notes": ["The relaxed crystal is itself among the listed phases, one from Alexandria.", "No lower state came from starting with parallel spins.", "Its electrons could fill whole bands, but these overlap the next by at least 1.72 eV."]}, "run_times": {"relaxation_and_ground_state": ["The learned potential PET-MAD, first guess at the structure, which DFT may not use (5 atoms): 11 s on 4 vCPUs (Intel Xeon).", "Our DFT code, r²SCAN single point, 4 runs (5 atoms): from 6 s (448 k-points, light settings) to 13 s (448 k-points, spin-polarised, light settings) on 4 vCPUs, summing to 35 s.", "Our DFT code, r²SCAN single point (5 atoms, 448 k-points, spin-polarised, light settings): 3 s on one H100 GPU.", "Our DFT code, r²SCAN relaxation (5 atoms, 504 k-points, 6 steps): 26 s on 4 vCPUs (Intel Xeon Platinum 8259CL).", "Our DFT code, r²SCAN single point with band energies (5 atoms, 567 k-points, bands at 682 k-points): 14 s on 4 vCPUs (AMD EPYC).", "Our DFT code, r²SCAN single point with density of states (5 atoms, 245 k-points, 1,960-point k-mesh for the density of states): 7 s on 4 vCPUs (AMD EPYC 9R45).", "Our DFT code, r²SCAN+SOC single point with density of states (5 atoms, 245 k-points, 1,960-point k-mesh for the density of states): 3 s on one H100 GPU.", "Together these used 6.2 vCPU-minutes and 6 s of an H100."]}}